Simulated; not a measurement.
{"formula": "CoPdRhS4", "space_group": "Imma", "property": "electric field gradients and quadrupole couplings", "method": {"name": "r²SCAN", "program": "dft", "known_error": "In our tests on 74 crystals, 83 quadrupole couplings of various elements lay typically 10% from the measured ones, and within 25% four times in five, though small ones can be far off."}, "notes": ["The gradients are for atoms at rest. Vzz is the tensor's principal value of largest size. A coupling is the size of eQVzz/h, for the isotope's tabulated quadrupole moment Q (Stone, IAEA, INDC(NDS)-0833, 2021). A site's number counts its element's sites in the structure's order."], "caution": "Some of these results are doubtful; see the notes after them.", "structure": {"cell": {"a": 6.804, "b": 7.063, "c": 9.578}, "sites": [["Co", "4c", 0.25, 0.25, 0.25], ["Pd", "4e", 0, 0.25, 0.6322], ["Rh", "4a", 0, 0, 0], ["S", "8h", 0, 0.0374, 0.2451], ["S", "8i", 0.2268, 0.25, 0.0149]], "relaxed_in": "r²SCAN", "starting_structure": "a calculated one from the Alexandria database"}, "values": {"sites": {"Co": {"Vzz_1e21_V_per_m2": -3.24, "asymmetry": 0.62, "Vzz_axis": "at 47° to its shortest bond (to S)", "isotope": "59Co", "quadrupole_coupling_size_MHz": 32.9, "highest_NQR_line_MHz": 6.76}, "Pd": {"Vzz_1e21_V_per_m2": null}, "Rh": {"Vzz_1e21_V_per_m2": -1.78, "asymmetry": 0.24}, "S1": {"Vzz_1e21_V_per_m2": 2.3, "asymmetry": 0.47, "isotope": "33S", "quadrupole_coupling_size_MHz": 3.86, "highest_NQR_line_MHz": 2.0}, "S2": {"Vzz_1e21_V_per_m2": 3.58, "asymmetry": 0.16, "isotope": "33S", "quadrupole_coupling_size_MHz": 6.01, "highest_NQR_line_MHz": 3.02}}}, "ground_state": {"method": "r²SCAN", "program": "dft", "energy_above_hull_meV_per_atom": 45, "magnetic_order": "none"}, "notes_on_the_results": {"notes": ["In 10²¹ V/m², Vzz comes out as −3.03 (asymmetry 0.64) at Pd. That isn't given as a value, since it's what is left of large parts that cancel, on which our codes have disagreed.", "By Löwdin's projections, Co's d orbitals hold 7.76 electrons, and dxy + dx²−y² − (dxz + dyz)/2 − dz² is −0.07, with z along the axis of Vzz. These counts move charge from anions to cations, so they compare only between sites with like neighbours, and to about 0.03 electron. A positive imbalance makes Vzz more positive, but uneven p orbitals, which aren't counted, often outweigh it.", "At Rh, S1 and S2, a coarser mesh of k-points may change the gradient by up to a quarter, or by 0.04 × 10²¹ V/m² where it is small."]}, "run_times": {"this_property": ["r²SCAN single point with electric field gradients, 2 runs (14 atoms): 12 s (384 k-points) and 23 s (10×10×10 k-mesh) on 16 vCPUs (AMD EPYC).", "r²SCAN single point (14 atoms, 384 k-points): 18 s on 16 vCPUs (AMD EPYC).", "Together these used 14 vCPU-minutes."]}}